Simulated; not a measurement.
{"formula": "Hg2ZnS3", "space_group": "Cmc2_1", "property": "second-order optical susceptibility", "method": {"name": "r²SCAN perturbation theory to third order, for the electrons at low frequency with the ions held", "program": "The DFT code, with our own scripts for the figures over directions", "known_error": "The error of these figures isn't known, since our tests against measurement counted no such run."}, "notes": ["The response has local fields but no excitons, and keeps r²SCAN's own gap, which is about 0.6 eV on its k-mesh, though a mesh can miss the band edges.", "The values leave out spin–orbit coupling."], "caution": "Some of these results are doubtful; see the notes after them.", "structure": {"cell": {"a": 12.163, "b": 7.035, "c": 6.626}, "sites": [["Hg", "8b", 0.1621, 0.1712, 0], ["Zn", "4a", 0, 0.3397, 0.4985], ["S", "4a", 0, 0.3579, 0.8524], ["S", "8b", 0.1558, 0.1774, 0.3876]], "relaxed_in": "r²SCAN", "starting_structure": "a calculated one from the Alexandria database"}, "values": {"powder_d_pm_per_V": null, "largest_d_with_pump_and_harmonic_polarised_alike_pm_per_V": null}, "ground_state": {"method": "r²SCAN", "program": "dft", "energy_above_hull_meV_per_atom": 27, "magnetic_order": "none"}, "notes_on_the_results": {"notes": ["This run failed a check, so its figures are only in these notes, as calculated, and aren't given as values. In r²SCAN the least direct gap is only 0.64 eV, under our limit of 0.7 eV, below which a response of third order depends strongly on the gap, and may not be converged.", "d = χ⁽²⁾/2 in pm/V, with x, y and z along a, b and c: d₃₃ = +52.9, d₃₂ = −29.6, d₃₁ = −21.5, and symmetry gives the rest.", "Kurtz and Perry's root mean square over orientations, as for a powder, is 28.5 pm/V. With the pump and its harmonic polarised alike, d reaches 52.9 pm/V, along c.", "The electrons' refractive index at low frequency is 2.776 for light polarised along a, 2.777 along b and 2.753 along c. Miller's ratio, the powder's d over the cube of the mean susceptibility of 6.67, is 0.096 pm/V. The run bounds its own numerical error at 0.04 pm/V in an entry of d.", "The remaining notes are on the crystal's structure and ground state.", "Without spin–orbit coupling, a narrow gap in r²SCAN of a compound of Sb, Te, Hg or Tl can be too wide as well as too narrow."]}, "run_times": {"this_property": ["r²SCAN DFPT Raman tensors and χ⁽²⁾ with their ground state (12 atoms, 4×4×4 k-mesh, 252-point k-mesh for the density and further k-points of its own for the field's response): 24 min on 16 vCPUs (AMD EPYC)."]}}